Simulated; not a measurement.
{"formula": "Bi3Al5O12", "space_group": "Ia-3d", "property": "point defect", "of": {"defect": "Cr on Al's site", "site": ["Al", "24d", 0.375, 0, 0.25]}, "method": {"name": "r²SCAN supercell at one k-point, searched from several starting structures in PBEsol, relaxed in VASP, given its energies by single points in our DFT code, corrected for its size, and set against HSE06's band edges", "program": "VASP 6.6.1 for the supercells' structures, with our DFT code for their energies, our DFT code for the band edges and the permittivity, and pydefect 0.10.1 for the correction", "known_error": "Twenty-nine levels of Ti to Cu, nearly all in tetrahedral semiconductors, were 0.2 eV from measured ones on average, but both in gaps of over 3.5 eV were 0.8 too high; formation energies were 0.5 eV off for Schottky and Frenkel pairs, nearly all in halides, and a like calculation of neutral oxygen vacancies was 0.8 eV off. All those tests but the oxygen vacancies' had VASP's energies for the supercells, and not our DFT code's. The cells weren't relaxed again in our DFT code, which would usually change the energies only slightly. A capture's relaxation and emission peak are more sensitive to that."}, "notes": ["Where Cr has a partly filled d or f shell, its levels are less sure, since r²SCAN misplaces such a shell.", "The remaining notes are on the crystal's structure and ground state.", "With spin–orbit coupling a gap in r²SCAN is usually too narrow, so it needn't be nearer the real one than the gap without."], "caution": "Some of these results are doubtful; see the notes after them.", "values": {"host_band_gap_eV": 4.36, "stable_charges": [3, 2, 1, 0, -1, -3], "further_charges_may_be_stable": true, "transition_levels": [{"charges": "+3/+2", "above_valence_band_eV": 0.92, "below_conduction_band_eV": 3.44}, {"charges": "+2/+1", "above_valence_band_eV": 1.21, "below_conduction_band_eV": 3.15}, {"charges": "+1/0", "above_valence_band_eV": 2.52, "below_conduction_band_eV": 1.84}, {"charges": "0/-1", "above_valence_band_eV": 2.9, "below_conduction_band_eV": 1.46}, {"charges": "-1/-3", "above_valence_band_eV": 3.79, "below_conduction_band_eV": 0.58}], "formation_energy_with_fermi_level_at_valence_band_top_eV": {"+3": -3.15, "+2": -2.23, "+1": -1.01, "0": 1.51, "-1": 4.41, "-2": 8.26, "-3": 11.98}, "formation_energy_with_fermi_level_in_mid_gap_eV": 1.17, "growth_for_these_energies": {"favours_the_defect": "most", "chemical_potentials_from_elements_at_0_K_eV": {"Cr": -3.65, "Al": -5.93}, "in_equilibrium_with": ["the phases into which the crystal would decompose, in its place", "solid Bi₂O₃ from the Materials Project", "solid Bi₂Al₄O₉ from the Materials Project", "solid Cr₂O₃ from the Materials Project"]}, "unpaired_electrons": {"+3": 0, "+2": 1, "+1": 2, "0": 3, "-1": 4, "-3": 4}, "capture_of_a_carrier": {"charge_before": 0, "captures": "hole", "zero_phonon_line_eV": 2.52, "relaxation_energy_eV": 1.31, "mean_phonon_energy_meV": 67, "huang_rhys_factor": 19.4, "classical_barrier_to_nonradiative_capture_eV": 0.28, "emission_peak_if_radiative_eV": 1.21, "emission_width_at_300_K_eV": 0.75}}, "structure": {"cell": {"a": 12.269}, "sites": [["Bi", "24c", 0.125, 0, 0.25], ["Al", "16a", 0, 0, 0], ["Al", "24d", 0.375, 0, 0.25], ["O", "96h", 0.0343, 0.0464, 0.6468]], "relaxed_in": "r²SCAN", "starting_structure": "a calculated one from the Alexandria database"}, "ground_state": {"method": "r²SCAN", "program": "our DFT code", "energy_above_hull_meV_per_atom": 59, "magnetic_order": "none"}, "notes_on_the_results": {"notes": ["Charges from +3 to −3 were calculated, in a supercell of 80 atoms whose images lie 10.6 Å apart. There, at one mean-value k-point, away from Γ, VASP relaxed 37 defect structures with PBEsol, and then, with r²SCAN, the best at each charge that the defect held. A relaxation stops, often at its first step in the second functional, once it is predicted to gain under 4 meV more in the first or 8 meV in the second, and that gain is counted. One that runs out of steps may have up to 50 meV left. The size correction (after Kumagai and Oba) uses a static permittivity of 35. Of two sites it is on the one that is lowest at a charge of +3, by 1.07 eV in PBEsol. Its other charges were started only there, and on another site its levels may differ.", "Aligned by the mean electrostatic potential, HSE06's valence-band top lies 0.57 eV below r²SCAN's, and its conduction-band bottom 0.14 eV above r²SCAN's, whose gap is 3.65 eV with the supercell's settings. These values leave out spin–orbit coupling, which narrows the ground state's gap by 0.53 eV. Unless it is said below, a deep level stays put while those edges move, so its depth changes by that edge's shift.", "The formation energies and levels are from single points in our DFT code with r²SCAN, at the same k-point, on the structures that VASP relaxed: the perfect cell's and the defect's at charges of +3, +2, +1, 0, −1, −2 and −3. The elements' energies are our DFT code's too, as the chemical potentials are. The structures, the spins, the orbitals that decide which states count and the relaxation that follows a capture are VASP's. So are r²SCAN's own gap and band edges above, and the energy by which the perfect crystal traps a carrier, which therefore compares only roughly with the energies here.", "The level (−1/−3) takes more than one electron at once, but there the charge −2 lies 0.06 eV higher, so near that a negative U isn't shown.", "At a charge of +3, it has 4 O at 1.65 Å, where Al had 4 O at 1.78 Å. At a charge of +2, with one unpaired electron and 90% of the atoms' spin on one Cr, it has 4 O at 1.71 Å, where Al had 4 O at 1.78 Å. At a charge of +1, with two unpaired electrons and 94% of the atoms' spin on one Cr, it has 4 O at 1.78 Å, where Al had 4 O at 1.78 Å. At a charge of 0, with three unpaired electrons and 96% of the atoms' spin on one Cr, it has 4 O at 1.88 Å, where Al had 4 O at 1.78 Å. At a charge of −1, with four unpaired electrons and 95% of the atoms' spin on one Cr, it has 4 O at 1.94 to 2.17 Å, where Al had 4 O at 1.78 Å, and lies 0.3 Å off the site.", "These energies put the crystal 59 meV per atom above its competing phases of other formulas, so it is taken as level with them, which narrows the chemical potentials' range or fixes them.", "At a charge of 0 the defect can capture a hole from the valence-band top, which frees 2.52 eV. The atoms then move, by 2.5 amu^½ Å in mass-weighted distance, and give 1.31 eV to phonons, so the emission peaks at 1.21 eV. Of that relaxation, 0.40 eV is the correction for the cell's size, mostly for the ions' polarisation beyond it. The motion and its forces are only those within the cell. By the forces that set off that motion, the phonons' mean energy is 67 meV, and so the Huang–Rhys factor is 19. That makes the band 0.70 eV wide at half its height in the cold, and 0.75 eV at 300 K. The two states' parabolas cross 0.28 eV up, which is the classical barrier to capture without light. Any error in HSE06's gap passes into these energies. Stiff modes rule the phonons' mean energy, so the Huang–Rhys factor is a lower bound. This isn't the light of a transition within Cr's own d or f shells, which wasn't calculated. In our tests in GaN, this method's emission peaks were 0.15 to 0.9 eV too low.", "O₂ is taken as no richer than at 1000 K and 1 bar, and all else is at 0 K. With the Fermi level less than 1.11 eV above the valence-band top, or less than 0.37 eV below the conduction-band bottom, its energy is below zero, so it would form until it had pushed the Fermi level back. No growth is in equilibrium with so unstable a crystal. Its own atoms' chemical potentials are on average 0.06 eV higher than those that are used, and one element's may be many times that, which would shift the formation energies, but not the levels.", "By this method, the last electron at a charge of −3 is bound hardly more deeply, if at all, than one that traps itself in the perfect crystal, which gains 0.66 eV with its self-interaction avoided. So it may belong or pass to the host, and that charge may not be stable. Its structure at a charge of −3 isn't described here, and may differ by bonds that are broken or made. Only the nearest neighbours are listed, so longer bonds may be left out. In such a compound of Bi, HSE06's gap may be too wide as well as too narrow, and the levels' depths err with it. The edges' error also passes into the formation energies of charged states, and of those with a shallow or localised carrier.", "The remaining notes are on the crystal's structure and ground state.", "The ground state's band edges weren't searched for again with spin–orbit coupling, so its gap with that may be too wide.", "Without spin–orbit coupling, a wide gap in r²SCAN of an oxide of Bi is typically within about 10% of the measured edge of absorption."]}, "run_times": {"this_property": ["Our DFT code, r²SCAN single point (80 atoms, 3×3×3 k-mesh): 10 s on 16 vCPUs (AMD EPYC).", "Our DFT code, HSE06 single point (80 atoms, 2×2×2 k-mesh): 2.2 min on 32 vCPUs (AMD EPYC).", "Our DFT code, r²SCAN single point with band energies (80 atoms, 3×3×3 k-mesh, bands at 4 k-points): 12 s on 16 vCPUs (AMD EPYC).", "Our DFT code, r²SCAN DFPT Γ-point phonons, permittivity and Born charges with their ground state (80 atoms, 3×3×3 k-mesh, further k-points of its own for the field's response): 4.6 min on 16 vCPUs (AMD EPYC).", "pydefect, finite-size charge corrections, 40 runs: 2 to 4 s each on 4 vCPUs, summing to 98 s.", "Our DFT code, r²SCAN single point, 8 runs (80 atoms, 1 k-point): from 23 s (charged cell) to 81 s (spin-polarised) on 4 vCPUs (Intel Xeon), summing to 5.9 min.", "Its runs, timed or not, include those on the perfect crystal, and any on an element, but not those behind its hull of competing phases."]}}